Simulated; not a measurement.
{"fragment": "SiO", "formula": "SiO", "face": "W(110)", "about": "Part of a network of reactions for the thermal atomic layer deposition of W on itself. The slab was cut from the crystal at rev-vdW-DF2's lattice (a = 3.172 Å), and is 6.7 Å thick, with its lowest 50% of atoms held. In rev-vdW-DF2's tests of this slab with Cl, CO and an adatom, a finer k-mesh than the energies' moved an energy of adsorption by up to 0.04 eV (2.1%), a wider cell (where the site was the same) by 0.010 eV (0.5%), and more held layers by 0.02 eV (0.8%), where the percentages are of those energies' mean size.", "method": "Plane-wave PAW DFT. rev-vdW-DF2 made the structures and vibrations, from starts that learned potentials proposed, and r²SCAN+rVV10, optB88-vdW and RPBE are single points on those structures. optB88-vdW is close kin to rev-vdW-DF2, so their agreement shows little, and RPBE has no dispersion, so it binds large fragments too weakly. A star marks what is adsorbed. Each fragment is alone in its cell on a clean face, where a film that grows is crowded and rough. Energies are electronic, with no zero-point energy unless they say so. The slab is W64, with its lowest 32 atoms held, in a cell of 1.14 nm² by 22.5 Å, with a dipole correction. Its k-mesh is 3×3 for structures and 3×3 for energies, which are extrapolated from a Gaussian smearing of 0.2 eV. Each energy had a search for lower electronic states. rev-vdW-DF2's also tested for a magnet, and the other methods have spin only where it found one. Free molecules and solids were relaxed in rev-vdW-DF2 too, in cells and meshes of their own, and each method has one cutoff for them and the slab. Atoms count as bonded within 1.22 times the sum of their covalent radii plus 0.1 Å, and hollows of different stacking aren't told apart. Wavenumbers are with the slab held still, so by the reduced mass the stretch of a bond to one of its atoms is too low, by up to about half where that atom is much the lighter.", "search": "The learned potential PET-MAD relaxed 40 starts, which were made by docking it at random sites. It then tried 16 changes to the lowest. Another learned potential relaxed 48 more starts. DFT relaxed 5 of the proposed structures.", "known_errors": ["Against 9 binding energies of H, O and small molecules on Ru, Rh and Ir, derived from measurements, the mean absolute error was 0.33 eV (29% of the mean size) in rev-vdW-DF2, 0.49 (43%) in r²SCAN+rVV10, 0.33 (29%) in optB88-vdW and 0.29 (25%) in RPBE. In rev-vdW-DF2, all of them were too strong. RPBE's error is mostly that of NH₃ and two alkanes, which it binds too weakly or not at all. In rev-vdW-DF2, 7 differences between them of over 0.2 eV (0.61 on average) were 25% off, and 100% had the right sign. So rev-vdW-DF2 missed our pass mark (0.2 eV and 25%, with differences under 50% off and 85% right in sign). Trends between faces are barely tested. No measured case had a halogen, a precursor or a large ligand, or was on Mo or a compound.", "No measured case had B, Si, P, a bare cluster or a C–C scission, and the error in an energy of formation grows with each atom.", "A random 75 early fragments were searched again, about three times as hard and from another seed. In rev-vdW-DF2 that found a state over 0.1 eV lower (3% of a mean formation energy) in 6 of them, by at most 0.8 eV. The larger ones among them had had about 50 to 65 starts on PET-MAD, where later ones have 112."], "first_starts_that_became_something_else_on_PET-MAD": {"O* + Si*": 1}, "adsorption_energy_eV": {"reaction": "SiO(g) → SiO*", "rev-vdW-DF2": -3.42, "r²SCAN+rVV10": -3.93, "optB88-vdW": -3.3, "RPBE": -2.78, "range": "1.15 eV, 34% of their mean size (0.63 eV without RPBE)", "signs": "agree"}, "formation_energy_eV": {"reaction": "H2O(g) + SiH4(g) → SiO* + 3 H2(g)", "rev-vdW-DF2": -2.11, "r²SCAN+rVV10": -2.17, "optB88-vdW": -2.07, "RPBE": -1.42, "range": "0.75 eV, 39% of their mean size (0.10 eV without RPBE)", "signs": "agree"}, "desorption": {"about": "Whole, by detailed balance with an ideal gas, assuming that every collision sticks with no barrier, on 15 sites a nm². It may react sooner. The adsorbate's atoms vibrate harmonically on a rigid slab, with imaginary modes and those under 50 cm⁻¹ raised to that, which understates the entropy of what is loosely bound.", "°C": [200, 300, 400], "rev-vdW-DF2_zero_point_change_on_adsorbing_eV": 0.04, "free_energy_of_adsorption_at_10_Pa_eV": {"rev-vdW-DF2": [-2.2, -1.95, -1.7], "r²SCAN+rVV10": [-2.7, -2.45, -2.21], "optB88-vdW": [-2.08, -1.83, -1.58], "RPBE": [-1.56, -1.31, -1.06]}, "log10_rate_constant_per_s": {"rev-vdW-DF2": [-19.3, -13.1, -8.8], "r²SCAN+rVV10": [-24.7, -17.5, -12.5], "optB88-vdW": [-18.0, -12.0, -7.8], "RPBE": [-12.5, -7.5, -4.0], "range": [12.2, 10.0, 8.5], "range_without_RPBE": [6.7, 5.5, 4.7]}}, "in_rev-vdW-DF2": {"bonded": "O to 2 W; Si to 4 W", "bonds_to_the_slab_Å": {"O1–W(s)": [2.13, 2.13], "Si2–W(s)": [2.5, 2.66, 2.69, 3.08]}, "own_bonds_Å": {"O1–Si2": 1.77}, "bader_charge_e": -0.81, "bader_charges_e": {"O1": -1.34, "Si2": 0.53}, "work_function_eV": {"clean": 5.02, "with_it": 5.02}, "d_band_centre_of_the_bonded_atoms_when_clean_eV": 0.0, "largest_move_of_a_slab_atom_Å": 0.14, "wavenumbers_cm-1": "112 217 269 279 370 566", "poses_and_their_eV_above_it_on_the_structures_mesh": [["O to 2 W; Si to 4 W", 0.0], ["O to 3 W; Si to 3 W", 0.15], ["O to 1 W; Si to 4 W", 0.29], ["O to 1 W; Si to 4 W", 0.45]], "structure_Å": "O1 0.00 0.00 1.69; Si2 -0.47 1.69 1.93; W(s) -1.34 0.04 0.03; W(s) 1.43 0.07 0.12; W(s) -2.19 2.61 0.08; W(s) 0.63 2.77 -0.04"}, "run_times": ["a search for a fragment's poses with the learned potential PET-MAD (66 atoms): 94 s on 16 vCPUs (Intel Xeon).", "relaxations with a learned potential, and not DFT (66 atoms): 5 s on one shared H100.", "rev-vdW-DF2 relaxation of a slab, 6 runs (64 to 66 atoms): 78 to 387 s each on 16 vCPUs (AMD EPYC, Intel Xeon).", "rev-vdW-DF2 single point on a slab, with a search for lower electronic states, 3 runs (64 to 66 atoms): 35 to 637 s each on 16 vCPUs (AMD EPYC).", "r²SCAN+rVV10 single point on a slab, with a search for lower electronic states, 2 runs (64 to 66 atoms): 191 to 196 s each on 16 vCPUs (Intel Xeon).", "optB88-vdW single point on a slab, with a search for lower electronic states, 2 runs (64 to 66 atoms): 40 to 75 s each on 16 vCPUs (AMD EPYC).", "RPBE single point on a slab, with a search for lower electronic states, 2 runs (64 to 66 atoms): 36 to 65 s each on 16 vCPUs (AMD EPYC, Intel Xeon).", "rev-vdW-DF2 force constants of an adsorbate by finite differences in the DFT code (66 atoms): 593 s on 16 vCPUs (Intel Xeon)."]}